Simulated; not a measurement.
{"formula": "CaV2O2F8", "space_group": "C2/m", "property": "refractive index and optical absorption", "method": {"name": "r²SCAN+rVV10 by independent particles, moved to HSE06's gap, without excitons, local fields, phonons or spin–orbit coupling", "program": "dft", "known_error": "In our tests on 54 crystals with direct gaps over 1.2 eV, it missed the refractive index measured below the gap by 3% on average, while Abbe numbers were about a quarter too high, and absorption near the edge was often only half the measured."}, "notes": ["Local fields would lower the index and the absorption most for light polarised perpendicular to its layers. In our tests on four layered semiconductors, that index less the one within the layers was 0.2 to 0.6 too high, so a large birefringence may be half the real one, and a small one many times too small or of the wrong sign.", "The onsets share the error of HSE06's gap. In our tests on 35 oxides of early transition metals to which it gave over 4 eV, HSE06's gap was always wider than the measured one, mostly an edge of absorption, by 1.0 eV on average.", "The remaining notes are on the crystal's structure and ground state.", "In our tests on thirteen oxides of pentavalent V, the gap in r²SCAN was from 13% narrower than the measured one to 30% wider, and more often wider."], "structure": {"cell": {"a": 7.203, "b": 7.286, "c": 7.346, "beta": 114.72}, "sites": [["Ca", "2a", 0, 0, 0], ["V", "4i", 0.3471, 0, 0.7496], ["O", "4i", 0.3286, 0, 0.5317], ["F", "4i", 0.0877, 0, 0.7233], ["F", "4i", 0.3722, 0, 0.0897], ["F", "8j", 0.1428, 0.2565, 0.1939]], "relaxed_in": "r²SCAN+rVV10", "starting_structure": "a guess, made by putting other elements into another crystal's structure, and relaxing or resizing it with learned potentials"}, "values": {"refractive_index_at_long_wavelengths": 1.67, "electronic_permittivity": 2.77, "refractive_index_at_589_nm": 1.69, "refractive_index_at_589_nm_by_polarisation": {"perpendicular to the bc plane": 1.61, "along b": 1.63, "along c": 1.83}, "birefringence_at_long_wavelengths": 0.202, "birefringence_at_589_nm": 0.215, "abbe_number": 36, "onset_of_direct_absorption_at_1_per_μm_eV": 5.38, "onset_above_band_gap_eV": 0.13, "onset_of_direct_absorption_at_10_per_μm_eV": 6.26, "direct_absorption_at_589_nm_per_μm": 0, "efficiency_of_an_ideal_solar_cell_0.5_μm_thick_by_direct_absorption_percent": 0.0}, "ground_state": {"method": "r²SCAN+rVV10", "program": "dft", "energy_above_hull_meV_per_atom": 0, "magnetic_order": "none"}, "notes_on_the_results": {"notes": ["Every transition is moved up by 1.64 eV, which makes the least direct gap 5.33 eV, as in HSE06. The band gap in HSE06 is 5.25 eV, and without phonons nothing is absorbed between the two.", "The transition across r²SCAN+rVV10's least direct gap, at Γ, is forbidden or nearly so: its Kane energy 2|p|²/m is under 0.01 eV. The first transition at that point whose mean Kane energy is 1 eV or more lies 1.69 eV higher.", "Some polarisation reaches 1 per μm at 5.37 eV, and at 5.51 eV all of them do, a spread of 0.15 eV. The first polarisation lies at 41° from a and the last at 18° from c, 88° apart.", "Up to 12 eV, the mean ε₂, smoothed, has peaks of 2.5 at 6.4 eV, 6.3 at 7.0 eV, 2.3 at 9.0 eV and 5.0 at 10.2 eV."]}, "run_times": {"this_property": ["HSE06 single point with band energies (13 atoms, 45 k-points, bands at 7 k-points): 17 s on 16 vCPUs (AMD EPYC).", "r²SCAN+rVV10 single point with independent-particle optics, 2 runs (13 atoms, 96 k-points): 27 s (1 k-point for the optics, 38 empty bands) and 2.9 min (54 empty bands) on 4 vCPUs (AMD EPYC).", "Together these used 18 vCPU-minutes."]}}